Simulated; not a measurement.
{"film": "amorphous In–Zn oxide (In:Zn = 1:1)", "defect": "a proton", "series": "Protons in whole cells of amorphous In–Ga–Zn oxides, from film to film", "method": "Plane-wave PAW DFT in our DFT code, at the one k-point (¼, ¼, ¼) and at the film's own fixed lattice. r²SCAN found the structures, with the middle of a smooth cutoff at 330 eV in the searches and then at 540 eV. HSE06, DD-PBE0 and HISS are single points at those structures, at 510 eV. DD-PBE0 has 1/ε∞ = 0.248 of exact exchange, by the film's calculated ε∞, and HISS is a double range-separated hybrid. An even number of electrons was relaxed without spin, and then tested for a lower magnetic state in r²SCAN, but not in the hybrids. \"HSE06, relaxed\" has each structure converged again in HSE06. The search alone was at the k-point (½, ½, ½). A site is named by the metals about its O in the perfect film. The proton was relaxed from three starts on every O, and from more on the lower ones, with no anneal of the film. The hydride was relaxed in holes throughout the cell, and again about the lowest. A minimum or a hop wasn't kept if its atoms that move over 0.5 Å are 20 or more, and form a chain across the cell, and so join their own images. A glass can relax for good when it's disturbed. So at low or limiting minima the defect was undone and the film relaxed, and any gain of over 0.05 eV was added back there, and at each minimum that is nearer to that film than to the first. That test can miss a gain, so a low site may still owe some of its depth to one. It can also find a gain that a form hadn't taken, which puts that form too high. At −1, H was also searched throughout the cell as a hydroxyl beside two electrons that metals trap, mostly by drawing two metals together as the O between them made way. That search was at (¼, ¼, ¼), and passed over any form whose undoing left the glass itself lower. Each such form has its own correction for images. It had no hops, so how fast it arises is unknown. The table's energies are r²SCAN single points at 540 eV on the search's structures. An O's lowest minimum may also be one that the search for hops came upon, and the low sites were searched hardest. The cell's lowest were relaxed again at 540 eV. A linear fit of ours, of the hybrids' energies to interatomic distances, then picked any further minima of charge +1 that a hybrid might put under the lowest, and up to three of those were converged too. One was passed over if it lay in another relaxed film, or if its own or a neighbour's undoing showed a gain in r²SCAN, or by that fit one of over half its depth in a hybrid. No value is the fit's. A formation energy has the Fermi level at the same method's conduction edge, with the atoms at rest, counts O from ½O₂ and H from ½H₂, and has Kumagai and Oba's correction for a charge's images, as the mean over the cell's converged structures at that charge. The level is the Fermi level at which the lowest forms that were found at the two charges tie, wherever they lie in the cell. It's counted from that edge, so one in the gap is negative. Lengths, charges and harmonic wavenumbers are r²SCAN's. In, Ga and Zn count as bonded to O within 2.65, 2.35 and 2.5 Å, and to H within 2.45, 2.2 and 2.25. A bond to O is broken or made if it passes that by 0.15 Å on both sides.", "film's_making": "The film is modelled by 7 cubic, periodic and stoichiometric cells of 162 atoms, with no surface and no hydrogen of their own. A learned potential cooled each from a melt, at 10 K/ps from 1,900 to 700 K, at no pressure. 5 more of this film's cells were dropped for beginning to crystallise. r²SCAN relaxed the cells to zero pressure, though a cube keeps a shear stress of about 1 GPa, and aged them: it put a vacancy (neutral, and +2) or a proton at each O, or a hydride beside each metal atom, relaxed, undid that and relaxed again, and kept any form that was over 0.04 eV lower with no O–O or metal–metal bond. A wider search can still find lower ones. A sputtered or ALD film isn't made so, and its structure may differ.", "known_errors": "In six cells of different compositions, r²SCAN's search for the proton went on with more starts at every O and about 70% more hops, which lowered the lowest site in one, by 0.06 eV. An anneal by a learned potential, of 32 ps at up to 900 K, then led to a deeper site in two, by 0.12 and 0.18 eV (9 and 15% of the long-range barrier), or in all six, by up to 0.5, if changes that span the cell count. None of those cells was of lowered density. Some of a site's depth in a hybrid may be a gain of the film's that r²SCAN lacks. The remaining tests were of defects at single sites in such films. Forms in five compositions were relaxed again in cells eight times as large, in r²SCAN at the lower cutoff and with no new search. Some bare vacancies then gave their electrons to the band, and fell by 0.4 to 1.5 eV (30% of r²SCAN's gap or more), so the small cell can hold forms that a film wouldn't. They were all three neutral ones whose filled level lay within 0.3 eV of the conduction edge, three of 13 from there to 0.7, and seven of nine at +1 within 0.6, but none of 13 deeper forms. With electrons kept at the defect, 39 levels moved by 0.05 eV (root mean square; 4% of that gap), and 81 formation energies by 0.06, but 20 others, in which more than five atoms move over 0.5 Å, by 0.18 (15%). At the same structures, 16 r²SCAN levels differed in VASP by 0.04 eV, and 40 formation energies by 0.07 (root mean squares; 3 and 5% of the gap). From each method's conduction edge, 29 levels lay on average 0.57 eV higher in r²SCAN than in the RPA with G₀W₀'s edge, and 0.40 higher in HSE06 (19 and 14% of G₀W₀'s gap). DD-PBE0's and HISS's differed from the RPA's by 2 and 5% of it (root mean squares), though their gaps are 17% wider. Those tests were made before the hydroxyl was searched at −1. With about twice the starts its energy stayed within 0.05 eV at 17 of 24 sites, fell at six, by up to 0.3 eV (about 25% of r²SCAN's gap), and rose at one, by 0.4. A site then also starts from the whole cell's other minima, which lowered about one in eight, by a median of 0.3 eV and up to 1.2. Others may be missed by as much. In cells eight times as large, 20 forms with two electrons trapped beside one H were relaxed again too. Five of the nine whose filled level lay over r²SCAN's conduction edge or within 0.3 eV of it gave them to the band, but none of 11 deeper ones. With their electrons kept, their levels moved by 0.05 eV (root mean square; 3% of r²SCAN's gap). With the hydroxyl, 13 r²SCAN levels differed in VASP by 0.02 eV (2% of the gap), and 11 lay on average 0.57 eV over the RPA's, HSE06's 0.36 over, DD-PBE0's 0.04 under and HISS's 0.06 over (19, 12, 1 and 2% of G₀W₀'s gap). The correction for images puts its whole charge at the H, which by a model of two point charges lowers its level by about 0.02 eV.", "lab_check": "We found no measured thermodynamic level or formation energy of this defect in an amorphous film, so those and their trends with composition are unchecked. r²SCAN and HSE06 make H a shallow donor in crystalline ZnO, In₂O₃ and β-Ga₂O₃, as H or muonium is observed to be, while DD-PBE0 and HISS put its (+1/−1) level 0.3 eV under β-Ga₂O₃'s conduction edge. In dense amorphous InGaZnO₄ each method makes the lowest H⁺ stabler than the lowest H⁻ up to the conduction edge, in all eight cells, and in HSE06 no neutral atom was stable at any of 58 sites, as measured carriers and muons imply. A hydroxyl beside two trapped electrons, which was searched after that check, is stabler than the cell's lowest H⁺ at the edge in one of them in DD-PBE0 and HISS, and in none in r²SCAN or HSE06. With no bar set, H⁻'s filled level there (at the 50 or so sites where it stood out from the valence band) was on average 27% shallower in HSE06 than a measured state that grows with H but may be OH's, and 3 to 6% deeper in HISS and DD-PBE0. Five of hydrogen's harmonic wavenumbers in crystalline ZnO and In₂O₃ were 5.3% from measured ones in r²SCAN (root mean square, with the stretches' anharmonicity taken out), which just misses our bar of 5%. HSE06's gap of amorphous InGaZnO₄ is 21% under measured ones, and DD-PBE0's and HISS's are 8 to 9% over.", "cell": {"name": "cell 1", "atoms": "In36 Zn36 O90", "side_Å": 12.82, "film's_density_g/cm³": 6.32, "defects_per_cm³": "5e+20"}, "table_in_r²SCAN": {"columns": "the O and its metals; and at its lowest minimum, H's distances to that O and to the next in Å, the furthest move of an atom of the film in Å, and the energy. Energies are in eV, over the table's lowest.", "rows": ["72 In3Zn 1.004 1.63 0.7 0.14", "73 InZn3 1.039 1.53 1.1 0.32", "74 In2Zn 0.987 1.86 0.7 0.34", "75 In2Zn 0.999 1.69 1.5 0.29", "76 In2Zn2 1.005 1.67 1.0 0.68", "77 Zn4 1.008 1.61 1.3 0.16", "78 In3Zn 0.986 1.83 0.6 0.50", "79 In2Zn2 0.977 2.08 1.2 0.67", "80 In2Zn 1.027 1.58 1.5 0.43", "81 In3Zn 0.972 2.15 1.0 0.87", "82 InZn2 0.976 2.13 0.5 0.66", "83 InZn3 0.980 2.10 0.7 0.88", "84 Zn3 0.971 2.34 1.0 0.02", "85 In3Zn 0.990 1.84 1.0 1.13", "86 InZn3 0.995 1.87 1.3 0.62", "87 In2Zn 0.980 2.18 0.5 0.23", "88 In3Zn 0.976 2.04 0.8 0.68", "89 In2Zn2 0.995 1.65 1.0 0.18", "90 In3Zn 0.975 2.20 0.5 0.81", "91 In2Zn 0.989 1.78 0.4 0.35", "92 In2Zn2 0.983 1.71 0.3 0.65", "93 In3Zn 0.975 2.13 1.3 0.38", "94 In2Zn2 0.985 1.79 2.0 0.25", "95 In2Zn2 0.977 2.33 0.7 0.74", "96 In2Zn2 0.972 2.28 1.2 0.07", "97 In2Zn 0.979 1.85 0.8 0.62", "98 In2Zn 0.971 2.49 0.2 0.49", "99 InZn3 1.020 1.63 0.8 0.69", "100 In3 0.986 1.71 0.5 1.11", "101 InZn2 1.016 1.62 0.4 1.10", "102 In3Zn 0.974 2.11 0.9 1.02", "103 In2Zn2 1.013 1.66 0.8 0.48", "104 In4 0.981 2.07 0.4 1.16", "105 In2Zn2 0.981 1.95 0.5 0.58", "106 In2Zn2 0.987 1.97 1.1 1.11", "107 In2Zn2 0.970 2.33 0.5 0.94", "108 In2Zn2 0.981 1.91 0.7 0.79", "109 Zn4 0.976 2.40 1.1 0.92", "110 In2Zn2 0.999 1.80 0.7 1.07", "111 In2Zn2 0.990 1.71 0.6 1.03", "112 In3Zn 0.976 2.24 0.8 0.99", "113 In4 0.985 1.83 0.3 0.88", "114 InZn3 1.003 1.64 0.5 0.47", "115 In3Zn 0.973 2.15 0.8 1.06", "116 In3Zn 0.973 2.35 0.6 1.22", "117 In3Zn 1.008 1.58 0.6 0.74", "118 In2Zn2 0.984 2.17 0.7 0.72", "119 In3Zn 0.984 1.89 0.7 0.60", "120 In2Zn2 0.988 1.75 1.2 0.40", "121 In3 0.993 1.73 0.4 0.17", "122 In2Zn2 0.976 2.20 0.9 0.53", "123 In3Zn 0.974 2.45 1.3 0.32", "124 In4 0.972 2.19 0.6 0.21", "125 In3Zn 0.970 2.10 0.3 0.78", "127 In2Zn2 0.973 2.57 1.3 1.09", "128 In2Zn2 0.990 1.73 0.5 0.37", "129 In2Zn2 0.984 1.62 0.5 0.59", "130 In2Zn2 1.014 1.59 1.4 0.69", "131 InZn3 1.028 1.60 0.5 0.72", "132 Zn4 0.976 1.99 1.1 0.66", "133 In2Zn2 0.975 1.99 1.3 0.00", "134 InZn3 0.979 1.94 0.7 0.63", "135 In4 0.987 1.77 1.1 0.17", "136 Zn4 0.968 2.65 1.4 0.02", "137 InZn3 0.991 1.84 0.6 0.52", "138 InZn3 0.993 1.78 2.2 0.16", "140 InZn2 0.990 1.90 1.1 0.13", "141 In2Zn2 0.969 2.33 1.1 0.16", "142 In2Zn 0.978 1.90 0.2 0.56", "143 In2Zn2 1.053 1.48 0.8 0.72", "144 In2Zn 0.968 2.48 0.4 0.73", "145 In4 1.003 1.67 0.7 0.76", "146 In3 0.971 2.37 0.8 0.38", "147 In4 0.994 1.77 0.7 0.50", "148 In3Zn 0.976 1.90 0.7 0.49", "149 In3Zn 1.022 1.52 0.3 0.98", "150 In3Zn 0.989 1.74 1.7 0.34", "151 In3Zn 0.972 2.26 0.6 0.75", "152 In2Zn2 0.969 2.49 0.7 0.88", "153 InZn2 1.001 1.65 0.6 0.01", "154 In4 0.973 2.29 0.7 1.18", "155 In2Zn2 0.980 1.98 0.6 0.56", "156 In3Zn 0.970 2.54 0.6 0.38", "157 In2Zn2 0.978 2.00 0.7 1.11", "158 Zn4 0.970 2.27 1.3 0.75", "159 In3Zn 1.028 1.51 0.8 0.79", "160 In3Zn 1.010 1.59 0.4 0.80", "161 In2Zn3 0.975 2.14 0.7 1.03"], "mean_eV": 0.61, "standard_deviation_eV": 0.32, "mean_by_metals_eV": {"In2Zn": "0.45 at 9 sites", "InZn2": "0.48 at 4 sites", "Zn4": "0.50 at 5 sites", "In3": "0.55 at 3 sites", "InZn3": "0.56 at 9 sites", "In2Zn2": "0.63 at 27 sites", "In4": "0.69 at 7 sites", "In3Zn": "0.72 at 22 sites"}}, "O_on_which_no_minimum_was_kept": {"In3Zn": 1, "In3": 1}, "cell's_gap_eV": {"r²SCAN": 1.0, "HSE06": 2.09, "DD-PBE0": 2.76, "HISS": 2.97, "HSE06, relaxed": 2.17}, "lowest_at_charge_+1": [{"site": "O 133 (In2Zn2)", "its_metals_in_the_perfect_film_(and_how_many_O_each_has)": "Zn at 1.96 Å (4 O), Zn at 2.02 Å (5 O), In at 2.11 Å (4 O), In at 2.26 Å (6 O)", "hydrogen_is": "a hydroxyl", "hydrogen": [{"nearest_O_Å": 0.975, "next_O_Å": 1.99, "between_those_O_Å": 2.89, "nearest_O's_metals": "Zn at 2.00 Å (4 O), Zn at 2.04 Å (4 O), In at 2.35 Å (6 O)", "Bader_charge_e": 0.58}], "H's_wavenumbers_cm⁻¹": [3536, 992, 810], "film's_change": {"furthest_move": "In by 1.32 Å", "move_over_0.5_Å": "2 In, 3 O and 2 Zn", "bonds_broken": "2 In–O and 1 Zn–O", "bonds_made": "4 In–O and 3 Zn–O"}, "atoms_within_3.5_Å_xyz": "H 0.00 0.00 0.00; O -0.80 0.54 -0.16; O 1.96 -0.30 0.10; Zn 1.68 1.52 0.86; Zn -1.54 1.08 1.63; Zn -1.90 -0.44 -1.57; O -0.46 -1.78 -1.73; In 1.61 -1.33 -1.68; O 0.31 1.62 2.27; In -0.33 2.09 -1.86; O 1.08 0.67 -2.59; Zn 1.89 -1.51 1.58; O 0.00 -2.26 1.81; O 1.46 2.71 -0.72; Zn -1.86 -2.35 1.08; O -2.17 -0.65 2.43; O -2.36 1.49 -2.09", "formation_energy_eV": {"r²SCAN": -1.32, "HSE06": -1.23, "DD-PBE0": -0.94, "HISS": -0.94, "HSE06, relaxed": -1.19}}, {"site": "O 153 (InZn2)", "its_metals_in_the_perfect_film_(and_how_many_O_each_has)": "Zn at 1.86 Å (4 O), Zn at 1.87 Å (4 O), In at 2.02 Å (5 O)", "hydrogen_is": "a hydroxyl", "hydrogen": [{"nearest_O_Å": 1.001, "next_O_Å": 1.65, "between_those_O_Å": 2.56, "nearest_O's_metals": "Zn at 1.99 Å (4 O), Zn at 1.99 Å (4 O), In at 2.16 Å (5 O)", "Bader_charge_e": 0.62}], "H's_wavenumbers_cm⁻¹": [3041, 1196, 860], "film's_change": {"furthest_move": "O by 0.58 Å", "move_over_0.5_Å": "2 O", "bonds_broken": "1 In–O", "bonds_made": "1 In–O"}, "atoms_within_3.5_Å_xyz": "H 0.00 0.00 0.00; O 0.24 -0.92 0.30; O -1.13 1.20 -0.08; Zn -1.45 -1.68 -0.43; In 0.83 -0.49 2.33; Zn 2.05 -1.56 -0.24; O 2.60 -0.04 -1.19; In -1.31 1.51 -2.15; O -2.05 -0.56 -2.07; In -2.55 0.55 1.42; O 0.80 1.65 2.39; In -0.30 2.87 0.91; O -2.45 -1.64 1.22; O -1.19 -0.13 3.00; O 2.81 -0.68 1.61", "formation_energy_eV": {"r²SCAN": -1.31, "HSE06": -1.14, "DD-PBE0": -0.84, "HISS": -0.78, "HSE06, relaxed": -1.12}}, {"site": "O 136 (Zn4)", "its_metals_in_the_perfect_film_(and_how_many_O_each_has)": "Zn at 1.91 Å (4 O), Zn at 1.95 Å (4 O), Zn at 2.02 Å (4 O), Zn at 2.03 Å (4 O)", "hydrogen_is": "a hydroxyl", "hydrogen": [{"nearest_O_Å": 0.968, "next_O_Å": 2.67, "between_those_O_Å": 3.37, "nearest_O's_metals": "Zn at 2.00 Å (4 O), Zn at 2.06 Å (4 O), Zn at 2.16 Å (4 O)", "Bader_charge_e": 0.58}], "H's_wavenumbers_cm⁻¹": [3720, 860, 643], "film's_change": {"furthest_move": "Zn by 1.36 Å", "move_over_0.5_Å": "2 Zn, 4 O and 1 In", "bonds_broken": "3 In–O and 4 Zn–O", "bonds_made": "1 In–O and 2 Zn–O"}, "atoms_within_3.5_Å_xyz": "H 0.00 0.00 0.00; O -0.16 -0.13 -0.95; Zn 1.54 -0.67 -1.86; Zn -0.82 1.80 -1.66; Zn -1.70 -1.42 -1.39; O 0.80 2.20 1.30; O -0.31 -2.05 1.77; Zn 1.20 -1.11 2.34; O -1.94 2.31 -0.23; In -1.25 2.43 1.71; O 3.11 -0.02 -0.89; O 1.98 -2.68 0.25; O -1.56 0.67 2.98", "formation_energy_eV": {"r²SCAN": -1.31, "HSE06": -1.03, "DD-PBE0": -0.74, "HISS": -0.57}, "notes": ["Converging it again in HSE06 moved an atom by 0.7 Å, to another structure, so that has no value."]}, {"site": "O 84 (Zn3)", "its_metals_in_the_perfect_film_(and_how_many_O_each_has)": "Zn at 1.93 Å (4 O), Zn at 1.94 Å (4 O), Zn at 1.97 Å (4 O)", "hydrogen_is": "a hydroxyl", "hydrogen": [{"nearest_O_Å": 0.971, "next_O_Å": 2.35, "between_those_O_Å": 3.28, "nearest_O's_metals": "Zn at 2.08 Å (4 O), Zn at 2.08 Å (4 O), Zn at 2.22 Å (4 O)", "Bader_charge_e": 0.58}], "H's_wavenumbers_cm⁻¹": [3652, 870, 696], "film's_change": {"furthest_move": "Zn by 0.98 Å", "move_over_0.5_Å": "1 Zn and 3 O", "bonds_broken": "2 In–O and 1 Zn–O", "bonds_made": "1 In–O and 1 Zn–O"}, "atoms_within_3.5_Å_xyz": "H 0.00 0.00 0.00; O 0.46 -0.44 -0.74; O -0.48 1.42 1.81; Zn -1.17 -1.15 -1.82; Zn 1.31 0.89 -2.09; Zn -0.33 2.59 0.23; Zn 2.29 -1.34 0.13; O -1.26 2.00 -1.31; Zn 1.11 0.40 2.44; O -1.76 -1.25 1.68; Zn -2.29 0.59 1.87; O 2.72 0.09 1.42; O -2.22 -2.43 -0.87; O 1.59 3.05 0.03", "formation_energy_eV": {"r²SCAN": -1.3, "HSE06": -1.11, "DD-PBE0": -0.82, "HISS": -0.7}, "notes": ["Converging it again in HSE06 moved an atom by 0.7 Å, to another structure, so that has no value."]}], "lowest_H⁻_at_charge_−1,_from_149_starts": [{"hydrogen_is": "H on metal", "hydrogen": [{"nearest_O_Å": 2.621, "its_metals": "Zn at 1.66 Å (3 O), In at 1.88 Å (5 O)", "Bader_charge_e": -0.43}], "H's_wavenumbers_cm⁻¹": [1600, 940, 625], "film's_change": {"furthest_move": "O by 0.98 Å", "move_over_0.5_Å": "3 O", "bonds_broken": "1 Zn–O"}, "atoms_within_3.5_Å_xyz": "H 0.00 0.00 0.00; Zn 0.60 -1.28 0.88; In -0.65 0.06 -1.76; Zn 2.36 0.49 -0.83; O 2.43 -0.50 0.86; O -1.07 2.00 1.67; O -1.31 -2.04 -1.44; O -0.34 -1.17 2.57; O 1.48 -0.04 -2.46; O -2.66 0.56 -1.02; O -0.66 2.36 -1.67; O 1.91 2.31 -0.04; Zn 0.64 2.84 1.37; In -2.23 2.40 -0.06; O 0.82 -3.14 0.63", "formation_energy_eV": {"r²SCAN": 1.01, "HSE06": 0.94, "DD-PBE0": 0.64, "HISS": 0.64, "HSE06, relaxed": 0.89}}, {"hydrogen_is": "H on metal", "hydrogen": [{"nearest_O_Å": 2.624, "its_metals": "In at 1.89 Å (4 O), In at 1.99 Å (5 O)", "Bader_charge_e": -0.48}], "H's_wavenumbers_cm⁻¹": [1423, 848, 633], "film's_change": {"furthest_move": "O by 0.75 Å", "move_over_0.5_Å": "4 O and 1 In", "bonds_broken": "2 In–O and 1 Zn–O"}, "atoms_within_3.5_Å_xyz": "H 0.00 0.00 0.00; In -0.09 1.79 0.59; In 0.99 -1.67 0.45; O -2.49 -0.06 -0.83; Zn 1.73 0.47 -2.00; O 1.62 2.06 -0.66; O 2.37 -0.33 1.36; O -1.90 1.23 1.76; O 1.90 -1.52 -1.55; O -0.55 -2.07 1.96; O -0.24 -3.04 -0.53; In -1.07 -0.24 2.98; O 0.77 1.84 2.49; In -1.74 0.49 -2.65; O 0.25 0.92 -3.16; O -1.58 2.87 -0.42", "formation_energy_eV": {"r²SCAN": 1.04, "HSE06": 0.9, "DD-PBE0": 0.59, "HISS": 0.5, "HSE06, relaxed": 0.83}}], "level_(+1/−1)_with_H⁻_alone_at_−1,_from_the_conduction_edge_eV": {"r²SCAN": 1.17, "HSE06": 1.07, "DD-PBE0": 0.77, "HISS": 0.72, "HSE06, relaxed": 1.01}, "methods_agree_on_its_sign": true, "lowest_hydroxyls_beside_two_trapped_electrons_at_charge_−1,_from_405_starts": [{"hydrogen_is": "a hydroxyl", "hydrogen": [{"nearest_O_Å": 0.971, "next_O_Å": 2.4, "between_those_O_Å": 3.16, "nearest_O's_metals": "Zn at 2.04 Å (4 O), Zn at 2.12 Å (4 O), Zn at 2.21 Å (5 O)", "Bader_charge_e": 0.58}], "trapped_electrons": {"of_the_highest_filled_level": "In with 3 O has 21% (and gains 0.80 e), Zn with 3 O has 16% (and gains 0.34 e)", "closest_of_those_metals": "In–Zn at 2.63 Å, against 3.32 in the perfect film"}, "H's_wavenumbers_cm⁻¹": [3645, 940, 602], "film's_change": {"furthest_move": "O by 2.27 Å", "move_over_0.5_Å": "4 O, 1 Zn and 1 In", "bonds_broken": "4 In–O and 3 Zn–O", "bonds_made": "3 In–O and 2 Zn–O"}, "atoms_within_3.5_Å_xyz": "H 0.00 0.00 0.00; O 0.51 -0.36 -0.75; Zn -1.05 -1.04 -1.88; O -1.85 -0.78 1.31; O -0.27 1.80 1.63; Zn 2.38 -1.03 -0.03; Zn 1.24 0.76 2.27; Zn 1.15 1.24 -2.14; O -0.59 2.15 -1.78; Zn -0.24 2.87 -0.02; Zn -2.17 1.11 1.55; O 2.80 0.43 1.24; In -0.70 -2.10 2.38; O -2.09 -2.35 -0.95; O 1.10 -1.07 2.91; O 0.47 -3.23 0.93; Zn 0.43 -3.32 -0.94", "formation_energy_eV": {"r²SCAN": -0.18, "HSE06": -0.42, "DD-PBE0": -0.73, "HISS": -0.82, "HSE06, relaxed": -0.45}, "notes": ["Here, in r²SCAN, the highest filled level lies over the conduction edge or within 0.3 eV of it, so in a larger cell the band may take its electrons.", "The film doesn't go back once this form is undone, but in r²SCAN stays 0.93 eV over where it began, which could hide a gain of its own."]}], "that_level_with_the_lower_of_H⁻_and_a_hydroxyl_beside_two_trapped_electrons_eV": {"r²SCAN": 0.57, "HSE06": 0.41, "DD-PBE0": 0.1, "HISS": 0.06, "HSE06, relaxed": 0.37}, "methods_agree_on_that_one's_sign": true, "note_on_it": "In r²SCAN it rests on a shallow trap, whose electrons the band may take in a larger cell.", "notes": ["The defect was undone at 66 minima of charge +1, and the film gained under 0.05 eV at each."], "run_times": ["rough r²SCAN relaxations of a search, in our DFT code, 65 runs (162 to 163 atoms): 11 to 61 s each on one H200.", "rough r²SCAN relaxations of a search, in our DFT code, 8 runs (163 atoms): 22 to 48 s each on one H100.", "r²SCAN single points at the search's sites, with the search for lower states, in our DFT code, 4 runs (163 atoms): 75 to 89 s each on one H200.", "r²SCAN relaxation and single point, in our DFT code, 10 runs (162 to 163 atoms): 11 to 24 s each on one H200.", "single points in HSE06, DD-PBE0, HISS, with the search for lower states, in our DFT code, 21 runs (162 to 163 atoms): 35 to 64 s each on one H200.", "HSE06 relaxation and single point, in our DFT code, 10 runs (162 to 163 atoms): 19 to 33 s each on one H200.", "single points in r²SCAN, HSE06, DD-PBE0, HISS, with the search for lower states, in our DFT code (162 atoms): 113 s on one H200.", "single points in HSE06, with the search for lower states, in our DFT code (162 atoms): 45 s on one H200.", "the whole cell's rough r²SCAN force constants, by finite differences, in our DFT code, 18 runs (163 atoms): 113 to 168 s each on one H200.", "r²SCAN saddle search and single point, in our DFT code, 12 runs (163 atoms): 13 to 23 s each on one H200.", "HSE06 saddle search and single point, in our DFT code, 12 runs (163 atoms): 28 to 41 s each on one H200.", "the whole cell's rough r²SCAN force constants, by finite differences, in our DFT code, 5 runs (163 atoms): 130 to 184 s each on one H100.", "single points in HSE06, DD-PBE0, HISS, with the search for lower states, in our DFT code, 6 runs (163 atoms): 40 to 50 s each on one H100.", "the molecule H₂ in each method, in our DFT code (2 atoms): 56 s on one H200.", "r²SCAN saddle search and single point, in our DFT code, 4 runs (163 atoms): 200 to 217 s each on 8 vCPUs (AMD EPYC).", "HSE06 saddle search and single point, in our DFT code, 4 runs (163 atoms): 32 to 48 s each on one H100.", "r²SCAN force constants by finite differences, in our DFT code, 9 runs (163 atoms): 12 to 21 s each on one H200.", "rough r²SCAN relaxations of a search, in our DFT code, 107 runs (162 to 163 atoms): 129 to 2,836 s each on 4 vCPUs (AMD EPYC, Intel Xeon).", "r²SCAN relaxation and single point, in our DFT code, 2 runs (162 to 163 atoms): 179 to 204 s each on 8 vCPUs (AMD EPYC).", "HSE06 relaxation and single point, in our DFT code (163 atoms): 23 s on one H100.", "r²SCAN force constants by finite differences, in our DFT code (163 atoms): 1,188 s on 8 vCPUs (Intel Xeon)."]}